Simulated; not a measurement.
{"formula": "NaMgCrF6", "space_group": "P-31c", "property": "orbital make-up of the electronic states", "method": {"name": "r²SCAN+U (U = 1 eV on Cr), with Löwdin's projections of the states", "program": "our DFT code", "known_error": "In our tests on eleven compounds of Cr to Ni, VASP's U, which acts on other orbitals than our DFT code's, gave the d states 1 to 9 points more of the valence edge, in one made the lowest empty state another band's, and moved the d states' centre up by up to 0.4 eV and the anion's p down by up to 0.6 in the five where those were compared, while another choice of orbitals often changes a share by 10 to 60% of itself."}, "notes": ["Our DFT code projects the states on free atoms' orbitals, made orthogonal by Löwdin's method, and our own script averages over energy, so counts and shares are approximate.", "A shell's centre is the mean energy of the middle 80% of its filled states, over all its element's atoms, and its marks are the means around their 10% and 90% points. Its count includes its share of the bonds, so a formally empty shell has one too.", "What a shell has below the lowest energy that is counted, as in the 2s bands of N, O and F, is left out, so its count can be short.", "Energies are from the valence-band top, and states are counted down to −12 eV. A shell may have gaps between its marks, so its centre is a mean and needn't be a level. Weight in a distant band can pull a mark far out, and the centre too.", "The U lowers the filled states of the shell that it acts on and raises the empty ones, so these figures depend on its size.", "The shares of the highest filled and the lowest empty state are means over any states that are degenerate with them. Those within 0.3 eV can differ, since a flatter band nearby can outweigh that state.", "The rest of the states lies in shells that aren't named, such as most elements' outer s, or in no orbital, as between the atoms. Most metals' empty p shells aren't projected on, so their neighbours' counts and shares take in part of that weight.", "The remaining notes are on the crystal's structure and ground state.", "In our tests on five chlorides and bromides, the gap in r²SCAN with a U was up to 1.5 eV too narrow. We have tested no fluoride, whose gap may be several eV too narrow.", "r²SCAN+U can choose the wrong magnetic order, or give one to a crystal that really has none."], "caution": "The crystal's structure or ground state is in some doubt; see the notes after the results.", "values": {"filled_shells": {"Cr 3d": {"electrons_per_atom": 3.9, "centre_eV": -1.95, "lower_mark_eV": -5.0, "upper_mark_eV": 0.0}, "F 2p": {"electrons_per_atom": 5.7, "centre_eV": -3.55, "lower_mark_eV": -4.9, "upper_mark_eV": -2.5}}, "shares_within_0.3_eV_of_the_valence_band_top_percent": {"Cr 3d": 70, "F 2p": 26, "the rest": 4}, "shares_within_0.3_eV_of_the_conduction_band_bottom_percent": {"Cr 3d": 73, "F 2p": 20, "the rest": 6}, "shares_of_the_highest_filled_state_percent": {"Cr 3d": 68, "F 2p": 29, "the rest": 2}, "shares_of_the_lowest_empty_state_percent": {"Cr 3d": 75, "F 2p": 19, "the rest": 6}, "other_spins_edge_below_the_valence_band_top_eV": 2.26, "other_spins_edge_above_the_conduction_band_bottom_eV": 0.8, "top_and_bottom_have_opposite_spins": false}, "structure": {"cell": {"a": 5.167, "c": 9.629}, "sites": [["Na", "2b", 0, 0, 0], ["Mg", "2c", "1/3", "2/3", 0.25], ["Cr", "2d", "2/3", "1/3", 0.25], ["F", "12i", 0.0106, 0.3668, 0.6422]], "relaxed_in": "r²SCAN+U (U = 1 eV on Cr)", "starting_structure": "a calculated one from the Alexandria database"}, "ground_state": {"method": "r²SCAN+U", "program": "our DFT code", "energy_above_hull_meV_per_atom": 7, "magnetic_order": "ferromagnetic", "kind_of_order_is_decided_in_this_method": false}, "notes_on_the_results": {"notes": ["The remaining notes are on the crystal's structure and ground state.", "The magnetic order is undecided, since the lowest states are too close to rank with confidence."]}, "run_times": {"this_property": ["Our DFT code, r²SCAN+U single point with density of states (18 atoms, 108 k-points, 1,014-point k-mesh for the density of states, spin-polarised): 18 s on 16 vCPUs (AMD EPYC)."]}}